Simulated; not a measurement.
{"formula": "Mg2Pd3Cu", "space_group": "P-3m1", "property": "orbital make-up of the electronic states", "method": {"name": "r²SCAN, with Löwdin's projections of the states", "program": "our DFT code", "known_error": "In our tests on 61 crystals, our DFT code and VASP agreed within 0.05 eV on a centre and 1 point on a share nine times in ten, but another choice of orbitals often changes a share by 10 to 60% of itself, and typically moves a centre by 0.1 eV, or by 0.3 for an early metal's d and 0.7 for a metal's p."}, "notes": ["Our DFT code projects the states on free atoms' orbitals, made orthogonal by Löwdin's method, and our own script averages over energy, so counts and shares are approximate.", "A shell's centre is the mean energy of the middle 80% of its filled states, over all its element's atoms, and its marks are the means around their 10% and 90% points. Its count includes its share of the bonds, so a formally empty shell has one too.", "Energies are from the Fermi level, and states are counted down to −12 eV. A shell may have gaps between its marks, so its centre is a mean and needn't be a level. Weight in a distant band can pull a mark far out, and the centre too.", "Densities of states are of both spins, and are converged to about 5%, except beside narrow peaks and in dips. Those at the Fermi level are averaged over about 0.1 eV, so beside a steep edge they take in its tail."], "caution": "Some of these results are doubtful; see the notes after them.", "values": {"filled_shells": {"Pd 4d": {"electrons_per_atom": 9.6, "centre_eV": -3.3, "lower_mark_eV": -4.7, "upper_mark_eV": -1.7}, "Cu 3d": {"electrons_per_atom": 9.8, "centre_eV": -2.42, "lower_mark_eV": -4.0, "upper_mark_eV": -1.5}}, "states_at_the_fermi_level_per_eV_per_atom": 0.29, "mean_states_per_eV_per_atom_in_ranges_from_the_fermi_level": {"−1.5 to 0 eV": 0.39, "−0.3 to 0 eV": 0.18, "0 to 0.3 eV": 0.37, "0 to 1.5 eV": 0.32}, "shares_at_the_fermi_level_percent": {"Pd 4d": 30, "Cu 3d": 4, "the rest": 66}, "states_at_the_fermi_level_per_eV_per_atom_of_its_element": {"Pd 4d": 0.17, "Cu 3d": 0.077}}, "structure": {"cell": {"a": 4.359, "c": 5.333}, "sites": [["Mg", "2d", "1/3", "2/3", 0.1768], ["Pd", "1a", 0, 0, 0], ["Pd", "2d", "1/3", "2/3", 0.6664], ["Cu", "1b", 0, 0, 0.5]], "relaxed_in": "r²SCAN", "starting_structure": "a calculated one from the Alexandria database"}, "ground_state": {"method": "r²SCAN", "program": "our DFT code", "energy_above_hull_meV_per_atom": 0, "magnetic_order": "none"}, "notes_on_the_results": {"notes": ["Within 1.5 eV of the Fermi level the density of states, per eV and atom and averaged over about 0.1 eV, is highest (1.88) at the lower end of that range. Within 1.5 eV of the Fermi level it is lowest (0.17) at −0.20 eV.", "The rest of the states lies in shells that aren't named, such as most elements' outer s, or in no orbital, as between the atoms. At the Fermi level it is so large that the named shells are a poor description. Most metals' empty p shells aren't projected on, so their neighbours' counts and shares take in part of that weight."]}, "run_times": {"this_property": ["Our DFT code, r²SCAN single point with density of states (6 atoms, 700 k-points, 3,757-point k-mesh for the density of states): 14 s on 16 vCPUs (AMD EPYC)."]}}